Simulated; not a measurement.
{"formula": "Na14Mn2O9", "space_group": "P-3", "property": "barrier to an ion's migration", "of": {"ion": "Na", "charge": 1, "mechanism": "interstitial", "path": "the easiest"}, "method": {"name": "r²SCAN+U (U = 1.7 eV on Mn) in a supercell, on paths from nudged elastic bands in the learned potential PET-OMat", "program": "The DFT code, with UPET 0.3.1 and ASE 3.30 for the paths", "known_error": "For insulators' own interstitials we have compared only four barriers with measurements, and plain r²SCAN was 0.2 to 0.4 eV too low for F in three fluorites, and 0.06 for Ag in AgBr; none of those tests was on a magnet."}, "notes": ["The barrier is the least energy, above the lowest form of one isolated interstitial, at which the hops that were found join into an endless path. The energy to make the interstitial, its binding to other defects, and zero-point motion are left out.", "The supercell has 75 atoms and repeats every 11.4 Å, with the crystal's lattice held. The interstitial is made by adding Na⁺, against a uniform background charge, so no polaron goes with it.", "Each energy has its own size correction, for the strain between the defect and its periodic copies, which the potential finds in a cell of 300 atoms.", "The search follows a limited number of forms and hops, and can miss a lower path.", "Fixed settings of the search for hops, unless a run says otherwise: BFGS relaxes the defect's forms to 0.015 eV/Å or for 150 steps, whichever comes first. Each hop is first relaxed halfway along, in up to 5 of the roomiest ways past the atoms in between. Only hops that may bear on a barrier, and a few more, get a band, by one of those ways. Another way gets one only if its middle lies below that band's top, so a lower way can be missed. A band starts with 5 to 9 images between its ends, and has springs of 1 eV/Å² and the improved tangent. FIRE moves it to 0.3 eV/Å or for 25 steps, and then, with its top image climbing and looser limits for the others, to 0.04 eV/Å or for 80 steps. A band that passes a resting place is split there. A top image that hasn't settled is then moved on its own, by BFGS. A hop is given up if its ends relax to other places, if over 0.12 eV/Å is left on its top image, or if an atom jumps over 2.2 Å between images. In a larger cell BFGS relaxes each form and saddle to 0.01 eV/Å or for 110 steps, with a saddle kept from moving along its unstable mode, or along its band if none is found. It counts as lost there if its fastest atom's distance to one of its 4 nearest neighbours changes by over 0.3 Å. Any band still running 120 minutes into the search is stopped, and so is any relaxation at 180 minutes.", "Fixed settings of the denser bands in PET-OMat: up to 12 hops that still have no saddle, and may decide the easiest path or the barrier that was asked for, get such bands from two starts, and keep the lower. Those have 7 to 35 images between their ends, whatever number the run has set, and springs of 5 eV/Å². FIRE moves them whole for up to 250 steps, and only then do their top images climb, by BFGS. They are given up 220 minutes into the search, and in this potential the search's other two limits on time are 180 minutes longer than usual.", "Fixed settings of DFT's correction of a hop: it takes up to 10 quasi-Newton steps, which start from the potential's force constants and move no atom over 0.2 Å. They end once the next is predicted to change the energy by under 0.02 eV, or 0.06 after the last that is allowed, and that change is added. A saddle whose first forces reach 0.15 eV/Å (rms) is also tested by a step off it, if any step is left.", "The remaining notes are on the crystal's structure and ground state.", "In our tests on oxides of divalent Mn or Ni, the gap in r²SCAN with a U was mostly too narrow, by up to 1.8 eV.", "r²SCAN+U can choose the wrong magnetic order, or give one to a crystal that really has none."], "caution": "Some of these results are doubtful; see the notes after them.", "structure": {"cell": {"a": 6.625, "c": 9.287}, "sites": [["Na", "2c", 0, 0, 0.2522], ["Na", "6g", 0.0398, 0.36, 0.0912], ["Na", "6g", 0.0663, 0.6901, 0.4088], ["Mn", "2d", "1/3", "2/3", 0.7379], ["O", "1a", 0, 0, 0], ["O", "2d", "1/3", "2/3", 0.9615], ["O", "6g", 0.0525, 0.6953, 0.6625]], "relaxed_in": "r²SCAN+U (U = 1.7 eV on Mn)", "starting_structure": "a measured one from the Crystallography Open Database"}, "values": {"barrier_eV": 0.67, "path_crosses_the_crystal": "in the ab plane", "hops_calculated_in_DFT": [{"between": "form A and form B", "atoms_move_by_Å": [2.48, 2.44], "saddle_above_the_lowest_form_eV": 0.67}], "neighbours_of_the_ion_that_moves_farthest": {"at_the_limiting_saddle": "2 O at 2.21 to 2.24 Å and 1 Mn at 3.01 Å", "nearest_other_atom_there": "Na at 2.79 Å", "nearest_O_there_had_they_not_moved": "2.15 to 2.25 Å"}, "size_correction_in_the_barrier_eV": -0.01, "by_the_learned_potential_alone": {"barrier_eV": 0.66, "energies_along_the_limiting_hop_without_size_correction_eV": [0.0, 0.2, 0.51, 0.67, 0.62, 0.43, 0.29], "limiting_hop_bows_by_Å": 0.2}}, "ground_state": {"method": "r²SCAN+U", "program": "dft", "energy_above_hull_meV_per_atom": 0, "magnetic_order": "ferromagnetic"}, "notes_on_the_results": {"notes": ["The potential's own figures, the hops' lengths, the neighbours at the saddle and the size corrections come from structures that the learned potential PET-OMat relaxed and DFT didn't. The potential was trained on PBE, and has no notion of charge.", "As the potential relaxes it, without DFT, the interstitial can rest in several forms. Form A is at (0.33, 0.67, 0.23), with 4 O at 2.37 to 2.45 Å and 6 Na at 2.65 to 2.69 Å. Form B, which is 0.31 eV higher, is at (0.00, 0.00, 0.50), with 6 O at 2.55 Å and 8 Na at 2.50 to 2.66 Å.", "For the interstitial and the saddle, DFT's energy is that of a structure which the potential relaxed and DFT didn't, since DFT's forces on it were already small.", "The supercell's net moment is 30.0 μB with the interstitial at rest, and 30.0 at the saddle. Each was started from one pattern of spins, and other states of the spins or orbitals, which weren't searched, could shift the barrier.", "On the potential's interstitial and saddle, r²SCAN+U found forces of 0.05 eV/Å (rms), for which the change from relaxing, under 0.02 eV, was only estimated.", "Of 18 candidate hops, the potential has a finished band for 10. With no correction for the cell's size, it has the limiting hop's top at 0.67 eV. The lowest hops that this calculation left to the potential are one from form A to form A, in which 2 atoms move together, by 3.83 and 2.38 Å, with its top at 0.80 eV; one from form A to form A, in which 2 atoms move together, by 4.82 and 2.38 Å, at 0.99 eV. Those with no finished band include one from form B to form B, in which 2 atoms move, by 4.45 and 2.45 Å, whose roughly relaxed middle lies at 0.90 eV.", "Joining hops into one network in all three directions takes 0.80 eV, by a calculation that rests partly on structures which only the potential relaxed.", "To the potential this lattice is squeezed, with a mean pressure of 2.7 GPa, which can shift its own values. PET-OMat learned the oxides and fluorides of Mn with a Hubbard U. PET-OMat takes no spins as input, and learned mostly from parallel ones.", "In the supercell the potential has 0.67 eV for the saddle that limits its own easiest path, and on the same structures, with no atom moved, a second potential, MACE-MPA-0, has 0.63 eV."]}, "run_times": {"this_property": ["The learned potential PET-OMat, relaxations and nudged elastic bands for an interstitial's hops, then single points of the smaller cell in MACE-MPA-0 (76 atoms, at least 10 paths, minima and saddles relaxed again with 301 atoms): 2.2 h on 16 vCPUs (AMD EPYC).", "The learned potential PET-OMat, finite-difference Hessian to precondition DFT's steps, 2 runs (76 atoms): 52 to 58 s each on 4 vCPUs (Intel Xeon).", "r²SCAN+U single point, 2 runs (76 atoms, 1 k-point, spin-polarised, charged cell): 35 to 42 s each on 4 vCPUs.", "Together these used 36 vCPU-hours."]}}